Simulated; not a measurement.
{"formula": "Nb2Mn3Ir", "space_group": "P6_3/mmc", "property": "Mössbauer parameters", "of": {"nucleus": "193Ir"}, "method": {"name": "r²SCAN", "program": "dft", "known_error": "These runs use the DFT code's usual PAW data, as the ground state did."}, "notes": ["The hyperfine field rests on the calculated magnetic order, leaves out its orbital and dipolar parts, which can be as large, and isn't given as a value. It has hardly been tested at this nucleus, and may be several times off.", "Spin–orbit coupling is left out, which can move the gradients at and beside Ir. In our tests it moved some heavy elements' by next to nothing, and Bi's in Bi₂Se₃ by over half.", "The gradients are those of the magnetic state, whose order, uneven filling of the orbitals or slight distortion can give a site a gradient or an asymmetry that the structure's symmetry forbids.", "The remaining notes are on the crystal's structure and ground state.", "r²SCAN can give a metal moments that are too large, or that the real one lacks, and can choose the wrong order.", "r²SCAN's large moments on Mn made several metals' volumes over 5% too large in our tests."], "caution": "The crystal's structure or ground state is in some doubt; see the notes after the results.", "values": {"sites": {"Ir": {"isomer_shift_mm_per_s": 1.78, "quadrupole_splitting_mm_per_s": -1.02, "Vzz_1e21_V_per_m2": -6.62, "asymmetry": 0.07, "Vzz_axis": "at 61° to its shortest bond (to Mn)", "contact_hyperfine_field_T": null}}}, "structure": {"cell": {"a": 4.997, "c": 8.251}, "sites": [["Nb", "4f", "1/3", "2/3", 0.0648], ["Mn", "6h", 0.8286, 0.6572, 0.25], ["Ir", "2a", 0, 0, 0]], "relaxed_in": "r²SCAN", "starting_structure": "a calculated one, made by putting other elements into a structure from the Materials Project or the Crystallography Open Database and relaxing it with the learned potential PET-OMat"}, "ground_state": {"method": "r²SCAN", "program": "dft", "energy_above_hull_meV_per_atom": 5, "magnetic_order": "antiferromagnetic"}, "notes_on_the_results": {"notes": ["The parameters are for atoms at rest. Velocities are for the γ ray of 73 keV. The splitting has the sign of eQVzz, for the ground level's tabulated quadrupole moment Q of +751 mb (Stone, IAEA, INDC(NDS)-0833, 2021).", "At Ir the calculation gives a contact hyperfine field of size 26.5 T.", "By Löwdin's projections in the DFT code, Ir's d orbitals hold 7.95 electrons, and dxy + dx²−y² − (dxz + dyz)/2 − dz² is +0.01, with z along the axis of Vzz. These counts move charge from anions to cations, so they compare only between sites with like neighbours, and to about 0.03 electron. A positive imbalance makes Vzz more positive, but uneven p orbitals, which aren't counted, often outweigh it.", "The isomer shift is against Ir metal, from the density at the nucleus by a straight line that is fitted to the measured shifts of 7 sites. So few sites make the known error itself unsure, and five of them are complex ions, which we calculated in salts of our own choice.", "The remaining notes are on the crystal's structure and ground state.", "In its magnetic order, a distortion strains the crystal by up to 1.4% and shifts atoms by up to 0.09 Å, which is averaged out in the structure that is given."]}, "run_times": {"this_property": ["r²SCAN single point with electric field gradients (24 atoms, 560 k-points, spin-polarised): 8.1 min on 16 vCPUs (Intel Xeon).", "r²SCAN single point with electric field gradients on a coarser k-mesh as a check (24 atoms, 250 k-points, spin-polarised): 46 s on 16 vCPUs (Intel Xeon).", "r²SCAN single point (24 atoms, 250 k-points, spin-polarised): 1.7 min on 16 vCPUs (AMD EPYC).", "Together these used 2.8 vCPU-hours."]}}